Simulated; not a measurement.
{"subject": "A step of wet etching: the Si–O bond of Si(OSiH₃)₂F–OSiH₃, attacked in water by H₂F₃⁻, with 3 further water molecules", "context": "The cluster is a free molecule that stands for one site of SiO₂, with no lattice to hold it. The etchant is met in concentrated HF. Clusters and etchants are crossed systematically, so this needn't be a workable etch, and one step's rate isn't a film's etch rate.", "cluster_smiles": "F[Si:1](O[SiH3])(O[SiH3])[O:2][SiH3]", "etchant_smiles": "[F-:3].F.F", "numbered_atoms": "1 is the centre, 2 leaves it, and 3 or an atom like it attacks. Protons on N, O, S and halogens are free to move, so the names are of the starting forms.", "total_charge": -1, "method": {"search": "A learned potential (OrbMol-v2), with a correction for the solvent that we fitted to DFT, searched at random for the complexes, intermediates and saddles, with protons passing directly or by way of the other molecules. It kept only paths on which the named etchant breaks the named bond, though a water may bind the centre too, and which leave the cluster's other bonds whole. So an attack by another of the molecules, on another bond or on a capping group may be faster. Most of that search ran on a quicker network that we taught to copy the potential, which then refined the lowest. All structures are closed shells, so no path by way of radicals, or of the solid's own electrons and holes, was searched.", "structures_and_vibrations": "B3LYP-D4 in PySCF, in a C-PCM continuum of water with SMD's radii (but at least 2 Å for metals), then converged the lowest candidates, followed each saddle downhill to both its ends by relaxations in short steps, and gave the vibrations, by differences of its forces. Its basis is def2-SVP on H to F, and def2-TZVP on heavier atoms without the main groups' f functions, with diffuse functions on N, chalcogens and halogens. Every structure, vibration and energy here is from DFT or beyond. ", "energies": "Final energies are single points by PySCF, in the def2-TZVPD basis with density fitting, in SMD's continuum of water at 25 °C, with SMD18's radii for Br and I and at least 2 Å for each metal. Elements past Kr have def2's scalar-relativistic core potentials, and there is no other relativity, no spin–orbit coupling and no counterpoise correction. The second continuum is C-PCM, with 1.2 times the van der Waals radii (1.32 Å for H, and at least 2.4 Å for metals) and no surface tensions. The values in a vacuum are on the same structures. There most ions with two or more negative charges don't bind their last electrons, which only the basis holds in. CCSD(T) is a composite estimate of its basis limit in a vacuum, with ωB97M-V's solvation energy added: Hartree–Fock in quadruple zeta, MP2's correlation extrapolated from triple and quadruple zeta (both by PySCF), and Psi4's DLPNO-CCSD(T) less its local MP2 in triple zeta, with its normal cut-offs, but for a tight one on pairs and looser ones on triples. The bases are jun-cc-pV(n+d)Z for H, B to F and Al to Cl, cc-pwCVnZ for the d block, and aug-cc-pwCVnZ less its highest diffuse shell for the heavier p block, with core potentials from Cu on. The d block's outer cores and the heavier p block's d shells are correlated, and other cores are frozen. On 14 small reactions of ours, the local approximation was 0.014 eV (0.6% of their mean size) from canonical CCSD(T) on average, and at most 0.04 eV (3%), and bound every complex a little too weakly.", "charges_and_bond_orders": "Charges, Wiberg's bond orders (both in intrinsic atomic orbitals) and frontier levels are ωB97M-V's in SMD. Atoms are numbered by their lines in that point's own structure, and angles are in degrees.", "free_energies": "A free energy adds to each method's energy the zero-point and thermal terms of a rigid rotor and harmonic oscillator, with Grimme's free-rotor entropy for soft modes, at 1 mol/L. Each state is the lowest arrangement that was found for it, with no symmetry number or entropy of conformers, so values are for one bond. Changes of conformer and of hydrogen bonds, the moves of protons away from an intermediate's centre or within the reactants' and products' complexes, and a metal's uptake of water are all taken to be fast.", "barriers_and_rates": "The barrier is the largest rise in free energy along the path, from the separate reactants, their complex, or any intermediate that is reached before that rise's top. B3LYP-D4, with estimated thermal terms, judges which minima off the path are so reached. But where such a minimum seemed deep enough to raise the barrier, and its way in lay within about 30 kJ/mol of that top, ωB97M-V at 25 °C settles it for all methods. Every method's barrier is along the path that is lowest by ωB97M-V, which needn't be its own lowest. Rates are Eyring's, with no tunnelling or recrossing. The continuum is that of pure water at 25 °C at every temperature, which is a rough stand-in for a hot or concentrated bath, and its own entropy is counted in the energy. Bringing molecules together costs a gas's entropy here, so a barrier from the separate reactants probably grows too fast with temperature, by roughly 15 kJ/mol in 100 K, and these rates give no reliable activation energy."}, "known_errors": "These calculations missed their check against measurements, in every method. On 31 measured rates of molecules in water, ωB97M-V's barriers are 13 kJ/mol (17%) off on average, which is over a hundredfold in rate. It orders 49 of 53 clearly different pairs of molecules' rates rightly, but its differences are about as far off as the measured ones are large. Against 19 etch rates of Si, Ge and their compounds, each taken as one site's barrier, it's 27 kJ/mol (30%) off, and orders only 16 of 21 clear pairs rightly, so it doesn't predict selectivities. Its 22 activation energies are 30 kJ/mol (51%) too low on average. No molecule tested an oxidation, fluoride's attack on Si, or any bond of Si or Ge but Si–O, and nothing tested HfO₂, ZrO₂, a low-k film or any III–V compound but AlN. For Si–O bonds, ωB97M-V's barriers are 13 kJ/mol (19%) too high on average for four methylsiloxanes with H₃O⁺ and OH⁻, but 30 (30%) too low against six etch rates of silica. In our own tests, three new searches in place of the one, with an earlier and less thorough way of following them up, moved 102 barriers by 4 kJ/mol (6%) on average, 13 of them by over 10, and by at most 26. Converging and vibrating the structures again in a triple-zeta basis on every atom moved 21 smaller cases' barriers by 1.2 kJ/mol (1.4%) on average, and by at most 4. The forces leave out the grid's response. Adding it, on a finer grid, moved 34 structures' free energies by 0.3 kJ/mol on average (0.4% of a typical barrier), and by at most 3.", "separate_reactants": {"about": "The zero of every level is the cluster alone at 1 mol/L, and the etchant together with its waters at 1 mol/L, each in the continuum.", "cluster": {"centre": "Si2", "centre's_charge": 2.02, "centre's_neighbours": [{"atoms": "Si2–O7", "group": "O(Si), which leaves", "length_ang": 1.605, "bond_order": 0.75, "charge": -1.02, "hydrogen_bonds_accepted": 0}, {"atoms": "Si2–F1", "group": "F", "length_ang": 1.605, "bond_order": 0.63, "charge": -0.58, "hydrogen_bonds_accepted": 0, "angle_from_the_leaving_atom": 107}, {"atoms": "Si2–O3", "group": "O(Si)", "length_ang": 1.606, "bond_order": 0.75, "charge": -1.02, "hydrogen_bonds_accepted": 0, "angle_from_the_leaving_atom": 112}, {"atoms": "Si2–O5", "group": "O(Si)", "length_ang": 1.606, "bond_order": 0.75, "charge": -1.02, "hydrogen_bonds_accepted": 0, "angle_from_the_leaving_atom": 112}], "highest_filled_eV": -11.24, "lowest_empty_eV": 0.705}, "etchant_with_its_waters": {"molecules": "HF₂⁻ + HF + 3 H₂O", "highest_filled_eV": -11.493}}, "mechanism": "associative: the centre takes a new group, and the bond breaks afterwards", "lowest_path_found": [{"point": "the reactants' complex", "molecules": "Si₄H₉O₃F + HF₂⁻ + HF + 3 H₂O", "free_energy_at_25_C_kJ_per_mol": {"ωB97M-V": 27.7, "PBE0-D3(BJ)": 32.9, "r²SCAN-D4": 24.8, "LC-ωPBE-D3(BJ)": 32.4, "ωB97M-V in C-PCM": 36.1}, "energy_without_thermal_terms_by_ωB97M-V_kJ_per_mol": -39.7, "centre": "Si2", "centre's_charge": 2.0, "centre's_neighbours": [{"atoms": "Si2–O7", "group": "O(Si), which leaves", "length_ang": 1.618, "bond_order": 0.73, "charge": -1.01, "hydrogen_bonds_accepted": 1}, {"atoms": "Si2–F1", "group": "F", "length_ang": 1.609, "bond_order": 0.62, "charge": -0.58, "hydrogen_bonds_accepted": 0, "angle_from_the_leaving_atom": 106}, {"atoms": "Si2–O3", "group": "O(Si)", "length_ang": 1.604, "bond_order": 0.76, "charge": -1.01, "hydrogen_bonds_accepted": 0, "angle_from_the_leaving_atom": 113}, {"atoms": "Si2–O5", "group": "O(Si)", "length_ang": 1.602, "bond_order": 0.76, "charge": -1.01, "hydrogen_bonds_accepted": 0, "angle_from_the_leaving_atom": 111}]}, {"point": "saddle 1", "what": "Between the two ends of its descents, Si2–F9 forms and H24 moves from F9 to O14.", "unstable_mode_per_cm": "150i", "that_mode_mostly_changes": ["Si2–F9"], "free_energy_at_25_C_kJ_per_mol": {"ωB97M-V": 44.7, "PBE0-D3(BJ)": 52.1, "r²SCAN-D4": 38.8, "LC-ωPBE-D3(BJ)": 51.3, "ωB97M-V in C-PCM": 58.8}, "energy_without_thermal_terms_by_ωB97M-V_kJ_per_mol": -34.0, "centre": "Si2", "centre's_charge": 1.96, "centre's_neighbours": [{"atoms": "Si2–O7", "group": "O(Si), which leaves", "length_ang": 1.634, "bond_order": 0.7, "charge": -1.01, "hydrogen_bonds_accepted": 1}, {"atoms": "Si2–F1", "group": "F", "length_ang": 1.644, "bond_order": 0.57, "charge": -0.61, "hydrogen_bonds_accepted": 0, "angle_from_the_leaving_atom": 99}, {"atoms": "Si2–O3", "group": "O(Si)", "length_ang": 1.625, "bond_order": 0.73, "charge": -1.01, "hydrogen_bonds_accepted": 0, "angle_from_the_leaving_atom": 117}, {"atoms": "Si2–O5", "group": "O(Si)", "length_ang": 1.622, "bond_order": 0.74, "charge": -1.01, "hydrogen_bonds_accepted": 0, "angle_from_the_leaving_atom": 116}, {"atoms": "Si2–F9", "group": "F", "length_ang": 2.248, "bond_order": 0.18, "charge": -0.63, "hydrogen_bonds_accepted": 1, "angle_from_the_leaving_atom": 83}], "other_changing_bonds": [{"atoms": "F9–H24", "length_ang": 1.355, "bond_order": 0.24}, {"atoms": "O14–H24", "length_ang": 1.06, "bond_order": 0.59}]}, {"point": "intermediate 1", "what": "an adduct", "molecules": "Si₄H₉O₃F₂⁻ + 2 HF + 3 H₂O", "free_energy_at_25_C_kJ_per_mol": {"ωB97M-V": 13.8, "PBE0-D3(BJ)": 23.0, "r²SCAN-D4": 7.2, "LC-ωPBE-D3(BJ)": 23.3, "ωB97M-V in C-PCM": 23.0}, "energy_without_thermal_terms_by_ωB97M-V_kJ_per_mol": -66.9, "centre": "Si2", "centre's_charge": 1.93, "centre's_neighbours": [{"atoms": "Si2–O7", "group": "O(Si), which leaves", "length_ang": 1.679, "bond_order": 0.65, "charge": -1.0, "hydrogen_bonds_accepted": 1}, {"atoms": "Si2–F1", "group": "F", "length_ang": 1.76, "bond_order": 0.44, "charge": -0.62, "hydrogen_bonds_accepted": 0, "angle_from_the_leaving_atom": 89}, {"atoms": "Si2–O3", "group": "O(Si)", "length_ang": 1.661, "bond_order": 0.69, "charge": -1.01, "hydrogen_bonds_accepted": 0, "angle_from_the_leaving_atom": 121}, {"atoms": "Si2–O5", "group": "O(Si)", "length_ang": 1.679, "bond_order": 0.65, "charge": -1.0, "hydrogen_bonds_accepted": 1, "angle_from_the_leaving_atom": 119}, {"atoms": "Si2–F10", "group": "F", "length_ang": 1.686, "bond_order": 0.51, "charge": -0.64, "hydrogen_bonds_accepted": 0, "angle_from_the_leaving_atom": 90}]}, {"point": "saddle 2", "what": "Between the two ends of its descents, Si2–O7 breaks, H25 moves from F10 to F11 and H31 moves from O14 to O7.", "unstable_mode_per_cm": "154i", "that_mode_mostly_changes": ["Si2–O7"], "free_energy_at_25_C_kJ_per_mol": {"ωB97M-V": 45.2, "PBE0-D3(BJ)": 54.4, "r²SCAN-D4": 44.8, "LC-ωPBE-D3(BJ)": 54.9, "ωB97M-V in C-PCM": 52.0}, "energy_without_thermal_terms_by_ωB97M-V_kJ_per_mol": -24.5, "centre": "Si2", "centre's_charge": 2.01, "centre's_neighbours": [{"atoms": "Si2–O7", "group": "OH(Si), which leaves", "length_ang": 2.289, "bond_order": 0.2, "charge": -0.88, "hydrogen_bonds_accepted": 0}, {"atoms": "Si2–F1", "group": "F", "length_ang": 1.636, "bond_order": 0.59, "charge": -0.6, "hydrogen_bonds_accepted": 0, "angle_from_the_leaving_atom": 176}, {"atoms": "Si2–O3", "group": "O(Si)", "length_ang": 1.614, "bond_order": 0.73, "charge": -1.01, "hydrogen_bonds_accepted": 0, "angle_from_the_leaving_atom": 80}, {"atoms": "Si2–O5", "group": "O(Si)", "length_ang": 1.61, "bond_order": 0.76, "charge": -1.01, "hydrogen_bonds_accepted": 0, "angle_from_the_leaving_atom": 83}, {"atoms": "Si2–F9", "group": "F", "length_ang": 1.609, "bond_order": 0.62, "charge": -0.56, "hydrogen_bonds_accepted": 1, "angle_from_the_leaving_atom": 80}], "other_changing_bonds": [{"atoms": "O7–H31", "length_ang": 1.025, "bond_order": 0.65}, {"atoms": "F10–H25", "length_ang": 1.143, "bond_order": 0.41}, {"atoms": "F11–H25", "length_ang": 1.14, "bond_order": 0.41}, {"atoms": "O14–H31", "length_ang": 1.537, "bond_order": 0.19}]}, {"point": "the products' complex", "molecules": "Si₃H₆O₂F₃⁻ + SiH₄O + HF + 3 H₂O", "free_energy_at_25_C_kJ_per_mol": {"ωB97M-V": 0.1, "PBE0-D3(BJ)": 11.5, "r²SCAN-D4": -2.2, "LC-ωPBE-D3(BJ)": 12.7, "ωB97M-V in C-PCM": 12.4}, "energy_without_thermal_terms_by_ωB97M-V_kJ_per_mol": -81.9, "centre": "Si2", "centre's_charge": 1.99, "centre's_neighbours": [{"atoms": "Si2–O7", "group": "OH(Si), which leaves", "length_ang": 4.361, "bond_order": 0, "charge": -0.9, "hydrogen_bonds_accepted": 1}, {"atoms": "Si2–F1", "group": "F", "length_ang": 1.717, "bond_order": 0.48, "charge": -0.61, "hydrogen_bonds_accepted": 1}, {"atoms": "Si2–O3", "group": "O(Si)", "length_ang": 1.654, "bond_order": 0.69, "charge": -1.02, "hydrogen_bonds_accepted": 0}, {"atoms": "Si2–O5", "group": "O(Si)", "length_ang": 1.665, "bond_order": 0.67, "charge": -1.01, "hydrogen_bonds_accepted": 1}, {"atoms": "Si2–F10", "group": "F", "length_ang": 1.638, "bond_order": 0.6, "charge": -0.6, "hydrogen_bonds_accepted": 0}, {"atoms": "Si2–F11", "group": "F", "length_ang": 1.72, "bond_order": 0.49, "charge": -0.63, "hydrogen_bonds_accepted": 0}]}], "barrier": {"at_25_C_kJ_per_mol": {"ωB97M-V": 45.2, "PBE0-D3(BJ)": 54.4, "r²SCAN-D4": 44.8, "LC-ωPBE-D3(BJ)": 54.9, "ωB97M-V in C-PCM": 58.8}, "range_over_the_methods_kJ_per_mol": 14.0, "that_range_as_percent_of_ωB97M-V's_barrier": 31, "by_ωB97M-V_it_runs": "from the separate reactants to saddle 2", "its_parts_by_ωB97M-V_kJ_per_mol": {"energy_in_a_vacuum": -52.3, "the_continuum": 27.8, "zero_point_energy": 10.0, "thermal_enthalpy": -0.9, "minus_T_times_entropy": 60.6}, "the_same_rise_by_the_structures'_B3LYP-D4_kJ_per_mol": 62.4}, "rates": [{"celsius": 25, "barrier_by_ωB97M-V_kJ_per_mol": 45.2, "log10_of_the_rate_per_second_with_1_mol_per_L_of_etchant": {"ωB97M-V": 4.9, "PBE0-D3(BJ)": 3.3, "r²SCAN-D4": 4.9, "LC-ωPBE-D3(BJ)": 3.2, "ωB97M-V in C-PCM": 2.5}, "log10_of_the_dilute_rate_constant_from_the_separate_reactants_by_ωB97M-V_L_per_mol_s": 4.9}, {"celsius": 80, "barrier_by_ωB97M-V_kJ_per_mol": 57.2, "log10_of_the_rate_per_second_with_1_mol_per_L_of_etchant": {"ωB97M-V": 4.4, "PBE0-D3(BJ)": 3.2, "r²SCAN-D4": 4.6, "LC-ωPBE-D3(BJ)": 3.1, "ωB97M-V in C-PCM": 2.3}}], "another_path": {"mechanism": "associative: the centre takes a new group, and the bond breaks afterwards", "points": ["the reactants' complex", "saddle 1", "intermediate 1", {"point": "saddle 3", "what": "Between the two ends of its descents, H30 moves from O12 to O14 and H31 moves from O14 to O7.", "unstable_mode_per_cm": "491i", "that_mode_mostly_changes": ["O14–H31", "O7–H31"], "free_energy_at_25_C_kJ_per_mol": {"ωB97M-V": 45.5, "PBE0-D3(BJ)": 53.0, "r²SCAN-D4": 36.2, "LC-ωPBE-D3(BJ)": 50.6, "ωB97M-V in C-PCM": 57.0}, "energy_without_thermal_terms_by_ωB97M-V_kJ_per_mol": -27.4, "note": "By ωB97M-V, with the thermal terms, it lies under a neighbouring minimum, and so is no barrier from that side.", "centre": "Si2", "centre's_charge": 1.95, "centre's_neighbours": [{"atoms": "Si2–O7", "group": "OH(Si), which leaves", "length_ang": 1.858, "bond_order": 0.43, "charge": -0.9, "hydrogen_bonds_accepted": 0}, {"atoms": "Si2–F1", "group": "F", "length_ang": 1.703, "bond_order": 0.51, "charge": -0.61, "hydrogen_bonds_accepted": 1, "angle_from_the_leaving_atom": 175}, {"atoms": "Si2–O3", "group": "O(Si)", "length_ang": 1.644, "bond_order": 0.69, "charge": -1.01, "hydrogen_bonds_accepted": 0, "angle_from_the_leaving_atom": 88}, {"atoms": "Si2–O5", "group": "O(Si)", "length_ang": 1.641, "bond_order": 0.71, "charge": -1.01, "hydrogen_bonds_accepted": 0, "angle_from_the_leaving_atom": 91}, {"atoms": "Si2–F9", "group": "F", "length_ang": 1.633, "bond_order": 0.6, "charge": -0.59, "hydrogen_bonds_accepted": 0, "angle_from_the_leaving_atom": 86}], "other_changing_bonds": [{"atoms": "O7–H31", "length_ang": 1.177, "bond_order": 0.44}, {"atoms": "O12–H30", "length_ang": 1.562, "bond_order": 0.18}, {"atoms": "O14–H30", "length_ang": 1.024, "bond_order": 0.66}, {"atoms": "O14–H31", "length_ang": 1.242, "bond_order": 0.39}]}, {"point": "intermediate 2", "what": "an adduct", "molecules": "Si₄H₁₀O₃F₂ + HF₂⁻ + 3 H₂O", "free_energy_at_25_C_kJ_per_mol": {"ωB97M-V": 46.7, "PBE0-D3(BJ)": 57.0, "r²SCAN-D4": 42.3, "LC-ωPBE-D3(BJ)": 53.8, "ωB97M-V in C-PCM": 56.7}, "energy_without_thermal_terms_by_ωB97M-V_kJ_per_mol": -30.2, "centre": "Si2", "centre's_charge": 1.96, "centre's_neighbours": [{"atoms": "Si2–O7", "group": "OH(Si), which leaves", "length_ang": 1.915, "bond_order": 0.38, "charge": -0.85, "hydrogen_bonds_accepted": 0}, {"atoms": "Si2–F1", "group": "F", "length_ang": 1.689, "bond_order": 0.52, "charge": -0.6, "hydrogen_bonds_accepted": 1, "angle_from_the_leaving_atom": 175}, {"atoms": "Si2–O3", "group": "O(Si)", "length_ang": 1.638, "bond_order": 0.69, "charge": -1.01, "hydrogen_bonds_accepted": 0, "angle_from_the_leaving_atom": 86}, {"atoms": "Si2–O5", "group": "O(Si)", "length_ang": 1.633, "bond_order": 0.72, "charge": -1.01, "hydrogen_bonds_accepted": 0, "angle_from_the_leaving_atom": 90}, {"atoms": "Si2–F9", "group": "F", "length_ang": 1.626, "bond_order": 0.61, "charge": -0.58, "hydrogen_bonds_accepted": 0, "angle_from_the_leaving_atom": 85}]}, {"point": "saddle 4", "what": "Between the two ends of its descents, Si2–O7 breaks.", "unstable_mode_per_cm": "155i", "that_mode_mostly_changes": ["Si2–O7"], "free_energy_at_25_C_kJ_per_mol": {"ωB97M-V": 48.3, "PBE0-D3(BJ)": 61.4, "r²SCAN-D4": 47.8, "LC-ωPBE-D3(BJ)": 59.2, "ωB97M-V in C-PCM": 56.8}, "energy_without_thermal_terms_by_ωB97M-V_kJ_per_mol": -25.3, "centre": "Si2", "centre's_charge": 2.0, "centre's_neighbours": [{"atoms": "Si2–O7", "group": "OH(Si), which leaves", "length_ang": 2.28, "bond_order": 0.2, "charge": -0.87, "hydrogen_bonds_accepted": 0}, {"atoms": "Si2–F1", "group": "F", "length_ang": 1.643, "bond_order": 0.57, "charge": -0.59, "hydrogen_bonds_accepted": 1, "angle_from_the_leaving_atom": 175}, {"atoms": "Si2–O3", "group": "O(Si)", "length_ang": 1.613, "bond_order": 0.73, "charge": -1.01, "hydrogen_bonds_accepted": 0, "angle_from_the_leaving_atom": 81}, {"atoms": "Si2–O5", "group": "O(Si)", "length_ang": 1.61, "bond_order": 0.76, "charge": -1.01, "hydrogen_bonds_accepted": 0, "angle_from_the_leaving_atom": 83}, {"atoms": "Si2–F9", "group": "F", "length_ang": 1.604, "bond_order": 0.64, "charge": -0.57, "hydrogen_bonds_accepted": 0, "angle_from_the_leaving_atom": 79}]}, "the products' complex"], "barrier_at_25_C_kJ_per_mol": {"ωB97M-V": 48.3, "PBE0-D3(BJ)": 61.4, "r²SCAN-D4": 47.8, "LC-ωPBE-D3(BJ)": 59.2, "ωB97M-V in C-PCM": 58.8}}, "net_reaction": {"about": "That bond's reaction with the neutral reagent, between separate molecules in the continuum with no explicit water, each at 1 mol/L but for water, which is pure. Against eight measured equilibria, ωB97M-V's net reactions are 28 kJ/mol (109%) too favourable for the four in which HF replaces a borate's OH, and 6 (47%) off on average for the rest. Against the NBS tables (Wagman et al., J. Phys. Chem. Ref. Data 11, Suppl. 2, 1982), ωB97M-V in SMD hydrates a lone HF 14 kJ/mol (43%) too weakly, and a water 4 kJ/mol (16%) too strongly, which by itself makes the side with HF too high.", "smiles": "F + F[Si](O[SiH3])(O[SiH3])O[SiH3] >> F[Si](F)(O[SiH3])O[SiH3] + O[SiH3]", "free_energy_at_25_C_kJ_per_mol": {"ωB97M-V": -23.7, "PBE0-D3(BJ)": -21.8, "r²SCAN-D4": -26.6, "LC-ωPBE-D3(BJ)": -19.7, "CCSD(T)": -23.1, "ωB97M-V in C-PCM": -20.4}, "energy_without_thermal_terms_by_ωB97M-V_kJ_per_mol": -16.1}, "other_saddles_or_held_points": {"about": "These are the structures' own B3LYP-D4 energies, with no thermal terms, above the reactants' complex. None is on the paths above.", "list": [{"between": ["an adduct", "an adduct"], "is_a_saddle": true, "energy_kJ_per_mol": 7.0, "changing_bonds_ang": ["O–H 1.20", "F–H 1.15"]}, {"between": ["an adduct", "an adduct"], "is_a_saddle": true, "energy_kJ_per_mol": 7.4, "changing_bonds_ang": ["O–H 1.16", "O–H 1.08", "F–H 1.32", "O–H 1.27"]}, {"between": ["the products' complex", "an adduct"], "is_a_saddle": true, "energy_kJ_per_mol": 15.9, "changing_bonds_ang": ["Si–O 2.62", "F–H 1.10", "O–H 1.26"]}, {"between": ["intermediate 1", "an adduct"], "is_a_saddle": true, "energy_kJ_per_mol": 31.2, "changing_bonds_ang": ["Si–F 2.21", "O–H 1.54", "F–H 1.25", "F–H 1.09", "O–H 1.27", "O–H 1.12", "O–H 1.02"]}, {"between": ["an adduct", "an adduct"], "is_a_saddle": true, "energy_kJ_per_mol": 42.9, "changing_bonds_ang": ["O–H 2.01", "F–H 0.96"]}]}, "starts_in_the_search": 8667, "series": ["Si–OSiH₃, with F or OSiH₃ on the centre, in which what changes is the number of OSiH₃ groups on the centre", "Si(OSiH₃)₂R–OSiH₃, in which what changes is the group R on the centre", "Si(OSiH₃)₂F–OSiH₃ with each etchant"], "structures_ang": {"the separate cluster": ["F -1.086 2.367 -0.563", "Si -0.433 0.937 -0.238", "O 0.934 1.213 0.558", "Si 2.558 0.988 0.772", "O -1.490 0.125 0.658", "Si -1.911 -0.629 2.069", "O -0.168 0.209 -1.644", "Si -0.313 -1.086 -2.662", "H 3.202 2.317 0.859", "H 2.765 0.236 2.030", "H 3.104 0.226 -0.376", "H -2.403 -1.984 1.737", "H -2.980 0.158 2.723", "H -0.724 -0.715 2.952", "H 1.004 -1.755 -2.765", "H -0.735 -0.583 -3.988", "H -1.322 -2.026 -2.122"], "the reactants' complex": ["F 3.539 0.085 1.387", "Si 2.255 -0.466 0.589", "O 2.831 -1.155 -0.741", "Si 2.676 -2.084 -2.100", "O 1.517 -1.469 1.598", "Si 0.636 -2.832 1.912", "O 1.336 0.827 0.273", "Si 0.917 1.893 -0.935", "F -0.139 -1.730 -0.934", "F -3.155 3.536 0.015", "F -2.242 3.164 2.075", "O -0.992 0.822 2.138", "O -2.878 1.474 -1.627", "O -1.977 -0.498 -0.006", "H 1.847 -1.384 -3.104", "H 4.046 -2.268 -2.636", "H 2.099 -3.401 -1.761", "H 0.960 -3.887 0.927", "H -0.807 -2.519 1.893", "H 1.024 -3.284 3.269", "H -0.169 2.739 -0.405", "H 0.469 1.142 -2.127", "H 2.098 2.720 -1.275", "H -0.925 -1.184 -0.549", "H -2.698 3.354 1.047", "H -0.106 0.971 1.766", "H -1.426 1.710 2.139", "H -3.006 2.259 -1.037", "H -3.759 1.275 -1.978", "H -2.312 0.209 -0.620", "H -1.659 -0.020 0.807"], "saddle 1": ["F 3.367 0.337 1.420", "Si 2.124 -0.382 0.621", "O 2.950 -0.880 -0.688", "Si 2.672 -1.748 -2.070", "O 1.696 -1.444 1.770", "Si 0.788 -2.816 1.935", "O 1.149 0.916 0.438", "Si 0.875 2.085 -0.701", "F 0.477 -1.436 -0.488", "F -3.411 3.070 -0.370", "F -2.750 2.891 1.808", "O -1.297 0.705 2.051", "O -2.621 1.019 -1.815", "O -1.776 -0.683 -0.064", "H 1.703 -1.078 -2.965", "H 3.986 -1.788 -2.761", "H 2.261 -3.139 -1.781", "H 1.156 -3.837 0.929", "H -0.661 -2.529 1.888", "H 1.117 -3.342 3.283", "H 2.061 2.970 -0.795", "H -0.302 2.861 -0.261", "H 0.624 1.464 -2.021", "H -0.797 -1.014 -0.299", "H -3.081 2.987 0.722", "H -0.386 0.936 1.794", "H -1.812 1.551 1.998", "H -2.940 1.806 -1.301", "H -3.397 0.690 -2.295", "H -2.104 -0.035 -0.782", "H -1.671 -0.139 0.799"], "intermediate 1": ["F 1.565 1.385 1.468", "Si 0.667 0.865 0.047", "O 1.270 2.161 -0.799", "Si 2.312 3.382 -0.427", "O 1.504 -0.590 0.086", "Si 2.746 -1.096 1.065", "O -0.755 1.004 0.928", "Si -1.028 1.572 2.463", "F -1.909 -2.768 0.690", "F -0.206 0.345 -1.298", "F -0.828 -2.395 -3.151", "O 0.167 -2.729 -1.004", "O -2.769 -0.648 0.072", "O -2.972 -0.790 -2.599", "H 3.649 2.865 -0.048", "H 2.452 4.207 -1.652", "H 1.786 4.238 0.664", "H 3.921 -0.202 0.953", "H 2.320 -1.204 2.479", "H 3.117 -2.444 0.573", "H -2.498 1.517 2.651", "H -0.384 0.719 3.487", "H -0.576 2.974 2.608", "H -0.570 -2.829 -0.355", "H -2.235 -1.382 -2.869", "H 0.652 -1.919 -0.709", "H -0.382 -2.531 -2.215", "H -2.312 -1.807 0.424", "H -2.058 0.009 0.276", "H -3.780 -1.243 -2.886", "H -2.865 -0.663 -0.922"], "saddle 2": ["F 2.557 -1.624 -0.616", "Si 0.997 -1.212 -0.347", "O 0.416 -2.594 0.254", "Si 0.788 -4.168 0.607", "O 0.579 -0.738 -1.828", "Si -0.744 -0.581 -2.817", "O -1.135 -0.549 0.158", "Si -2.255 -1.540 0.883", "F 1.302 -0.050 0.724", "F 1.397 3.707 2.542", "F -0.773 2.997 2.565", "O 0.598 2.884 -1.453", "O 2.565 2.582 0.429", "O -1.423 1.996 0.181", "H 1.853 -4.208 1.635", "H -0.447 -4.797 1.121", "H 1.244 -4.858 -0.622", "H -1.448 0.691 -2.560", "H -1.660 -1.728 -2.629", "H -0.219 -0.584 -4.201", "H -1.778 -2.019 2.202", "H -2.535 -2.696 0.004", "H -3.496 -0.749 1.076", "H 1.353 2.834 -0.813", "H 0.309 3.356 2.562", "H -1.197 2.368 1.069", "H 0.537 3.819 -1.698", "H 2.442 1.631 0.581", "H 2.168 3.009 1.228", "H -0.732 2.353 -0.432", "H -1.264 0.467 0.193"], "the products' complex": ["F -1.798 -0.612 -1.323", "Si -1.742 -1.270 0.262", "O -2.161 0.200 0.894", "Si -2.672 0.729 2.370", "O -0.151 -1.700 0.020", "Si 0.907 -2.574 0.953", "O 1.245 1.882 -0.145", "Si 1.028 1.984 1.493", "F 0.333 0.945 -3.958", "F -2.921 -2.317 -0.182", "F -1.736 -1.999 1.819", "O -0.727 1.753 -1.967", "O 3.041 0.207 -1.100", "O 1.194 -1.272 -2.438", "H -3.866 -0.030 2.815", "H -3.038 2.156 2.213", "H -1.608 0.612 3.393", "H 2.173 -2.633 0.189", "H 1.156 -1.923 2.258", "H 0.407 -3.953 1.166", "H -0.228 2.736 1.705", "H 2.155 2.715 2.129", "H 0.929 0.640 2.106", "H 0.818 -0.591 -3.030", "H -0.124 1.334 -3.110", "H 2.446 -0.374 -1.644", "H -1.225 0.955 -1.676", "H 3.650 0.618 -1.732", "H 1.966 1.280 -0.502", "H -0.012 1.857 -1.283", "H 0.561 -1.356 -1.694"], "saddle 3": ["F -0.806 -0.287 2.262", "Si 0.142 -0.661 0.898", "O 0.135 -2.277 1.198", "Si -0.587 -3.346 2.226", "O -0.956 0.006 -0.124", "Si -1.396 -0.098 -1.709", "O 1.296 -1.003 -0.517", "Si 1.875 -2.504 -0.991", "F 1.335 0.278 1.501", "F -2.743 3.206 0.274", "F -1.442 3.482 -1.584", "O 0.845 2.981 -0.292", "O -0.767 2.608 2.006", "O 2.261 1.069 -1.304", "H -0.148 -3.106 3.621", "H -2.063 -3.233 2.141", "H -0.166 -4.700 1.799", "H -2.747 0.491 -1.835", "H -1.441 -1.522 -2.127", "H -0.448 0.629 -2.583", "H 2.676 -3.134 0.079", "H 2.747 -2.218 -2.156", "H 0.764 -3.384 -1.406", "H 0.064 3.178 -0.865", "H -2.116 3.342 -0.666", "H 2.176 1.135 -2.269", "H 0.436 2.783 0.582", "H -1.555 2.806 1.448", "H -0.860 1.668 2.243", "H 1.700 1.830 -0.913", "H 1.785 -0.018 -0.936"], "intermediate 2": ["F -0.816 -0.263 2.272", "Si 0.120 -0.642 0.919", "O 0.122 -2.257 1.192", "Si -0.580 -3.359 2.203", "O -0.938 0.025 -0.130", "Si -1.395 -0.085 -1.712", "O 1.309 -1.030 -0.532", "Si 1.888 -2.553 -0.973", "F 1.338 0.274 1.487", "F -2.763 3.206 0.294", "F -1.483 3.476 -1.579", "O 0.830 3.022 -0.285", "O -0.785 2.646 2.032", "O 2.311 1.095 -1.356", "H -0.134 -3.136 3.598", "H -2.057 -3.258 2.126", "H -0.143 -4.697 1.744", "H -2.749 0.498 -1.825", "H -1.435 -1.511 -2.120", "H -0.454 0.644 -2.591", "H 2.665 -3.155 0.129", "H 2.772 -2.288 -2.131", "H 0.761 -3.416 -1.376", "H 0.045 3.202 -0.855", "H -2.144 3.339 -0.657", "H 2.218 1.181 -2.318", "H 0.428 2.821 0.590", "H -1.571 2.834 1.466", "H -0.878 1.710 2.279", "H 1.752 1.832 -0.962", "H 1.764 -0.155 -0.929"], "saddle 4": ["F -0.930 -0.122 2.403", "Si -0.063 -0.567 1.080", "O 0.010 -2.166 1.279", "Si -0.542 -3.451 2.162", "O -1.010 0.048 -0.068", "Si -1.381 -0.117 -1.676", "O 1.276 -1.075 -0.694", "Si 1.867 -2.593 -1.026", "F 1.264 0.246 1.470", "F -2.768 3.216 0.275", "F -1.503 3.419 -1.616", "O 0.824 3.042 -0.296", "O -0.786 2.837 2.040", "O 2.422 1.148 -1.354", "H -0.124 -3.302 3.575", "H -2.020 -3.514 2.075", "H 0.058 -4.668 1.576", "H -2.731 0.461 -1.852", "H -1.412 -1.552 -2.039", "H -0.409 0.602 -2.524", "H 2.650 -3.126 0.113", "H 2.747 -2.488 -2.216", "H 0.731 -3.494 -1.319", "H 0.039 3.186 -0.873", "H -2.152 3.315 -0.691", "H 2.406 1.305 -2.311", "H 0.424 2.888 0.588", "H -1.575 2.962 1.459", "H -0.907 1.956 2.430", "H 1.827 1.847 -0.963", "H 1.770 -0.244 -1.006"]}, "run_times": ["search by a learned potential (OrbMol-v2) plus a model of solvation (31 atoms): 1,015 s on 32 vCPUs (AMD EPYC).", "convergence of saddles, with the descents to their ends, by B3LYP-D4 in C-PCM water, in PySCF, 11 runs (31 atoms): 338 to 2,884 s each on 16 vCPUs (AMD EPYC, Intel Xeon).", "relaxation of the lowest candidates by B3LYP-D4 in C-PCM water, in PySCF, 5 runs (31 atoms): 96 to 865 s each on 16 vCPUs (AMD EPYC, Intel Xeon).", "vibrations by B3LYP-D4 in C-PCM water, in PySCF, 8 runs (31 atoms): 631 to 1,243 s each on 32 vCPUs (AMD EPYC).", "search by a learned potential (OrbMol-v2) plus a model of solvation, 3 runs (13 to 17 atoms): 125 to 416 s each on 16 vCPUs (AMD EPYC).", "relaxation of the lowest candidates by B3LYP-D4 in C-PCM water, in PySCF (17 atoms): 213 s on 8 vCPUs (AMD EPYC).", "vibrations by B3LYP-D4 in C-PCM water, in PySCF, 2 runs (13 to 17 atoms): 110 to 227 s each on 16 vCPUs (AMD EPYC, Intel Xeon).", "relaxation of the lowest candidates by B3LYP-D4 in C-PCM water, in PySCF, 4 runs (2 to 14 atoms): 12 to 272 s each on 4 vCPUs (AMD EPYC).", "vibrations by B3LYP-D4 in C-PCM water, in PySCF, 3 runs (2 to 14 atoms): 7 to 177 s each on 4 vCPUs (AMD EPYC).", "search by a learned potential (OrbMol-v2) plus a model of solvation, 2 runs (2 to 6 atoms): 11 to 18 s each on 4 vCPUs (AMD EPYC).", "def2-TZVPD single points in PySCF, in four functionals in SMD water, and in ωB97M-V also in C-PCM and a vacuum, 8 runs (31 atoms): 703 to 1,048 s each on 8 vCPUs (AMD EPYC, Intel Xeon).", "def2-TZVPD single points in PySCF, in four functionals in SMD water, and in ωB97M-V also in C-PCM and a vacuum, 5 runs (2 to 17 atoms): 11 to 256 s each on 4 vCPUs (AMD EPYC)."]}